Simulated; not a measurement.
{"formula": "SrNiF6", "space_group": "R-3m", "property": "surface energy and band edges", "of": {"face": "(0 1 -1 2)", "termination": "F, with 2 F at 1.01 Å beneath it as cut"}, "method": {"name": "r²SCAN+U (U = 2.4 eV on Ni) on a slab, with HSE06 for the band edges that are marked so", "program": "dft", "known_error": "In our tests on ten faces, ionisation energies were on average 0.4 eV off in HSE06 and 0.8 in r²SCAN, and up to 1.1 and 1.7 too low (MgO), and seven faces' affinities 0.3 and 0.4 eV off on average, and up to 0.9 and 1.2; the surface energy is untested. No slab in those tests had a U."}, "notes": ["The band edges are the crystal's own, and leave out the face's states in the gap.", "The cut isn't flat, but goes round some atoms.", "The cut breaks 24.2 Sr–F (2.65 to 2.69 Å) bonds per nm², for the two new faces together.", "With a U, the d or f electrons at a face may have several states, and no other was sought.", "The slab is bare and stoichiometric. A learned potential (PET-OMat) chose its cut and starting positions, from which r²SCAN+U relaxed it, with its middle held. A reconstruction may have been missed.", "The remaining notes are on the crystal's structure and ground state.", "In a compound of low-spin Fe, Co or Ni without moments, the gap in r²SCAN+U can be too wide as well as too narrow."], "caution": "Some of these results are doubtful; see the notes after them.", "structure": {"cell": {"a": 7.106, "c": 6.626}, "sites": [["Sr", "3a", 0, 0, 0], ["Ni", "3b", 0, 0, 0.5], ["F", "18h", 0.115, 0.885, 0.6615]], "relaxed_in": "r²SCAN+U (U = 2.4 eV on Ni)", "starting_structure": "a measured one from the Crystallography Open Database", "slab": {"atoms": 48, "thickness_A": 17.5, "surface_cell": {"a": 4.66, "b": 7.11, "gamma": 90.0}}}, "values": {"surface_energy_J_per_m2": 0.64, "ionisation_energy_eV": 9.53, "electron_affinity_eV": 7.25, "ionisation_energy_hse06_eV": 10.76, "electron_affinity_hse06_eV": 6.82, "gap_at_face_eV": 1.48, "filled_surface_states_above_valence_top_eV": 0.61, "empty_surface_states_below_conduction_bottom_eV": 0.18, "tensile_surface_stress_averaged_over_directions_N_per_m": 1.3, "outer_atoms_move_out_from_slab_middle_A": {"F": -0.01}}, "ground_state": {"method": "r²SCAN+U", "program": "dft", "energy_above_hull_meV_per_atom": 0, "magnetic_order": "none"}, "notes_on_the_results": {"notes": ["The band edges in HSE06 rest on its gap for the crystal, of 3.93 eV. If this gap lies between the filled and the empty d levels of Ni, HSE06 may overstate it, since in pyrite it sets such levels over 1 eV farther apart than GW does (Zhang and Jiang, 2021, Front. Chem. 9, 747972)."]}, "run_times": {"this_property": ["The learned potential PET-OMat, first guess at the structure, which DFT may not use (8 atoms): 9 s on 4 vCPUs (Intel Xeon).", "The learned potential PET-OMat, screening and relaxations of candidate slabs, 3 runs (at most 128 atoms): from 72 s (1 face) to 7.1 min (13 faces) on 16 vCPUs, summing to 9.8 min.", "r²SCAN+U relaxation in a fixed cell, 6 runs (cell with vacuum): from 14 s (24 atoms, 12 k-points, 5 steps) to 34 s (64 atoms, 9 k-points, 5 steps) on 16 vCPUs (AMD EPYC), summing to 2.1 min.", "r²SCAN+U single point, 8 runs: from 7 s (8 atoms, 144 k-points) to 41 s (40 atoms, 4 k-points, cell with vacuum) on 4 vCPUs (AMD EPYC), summing to 2.4 min.", "r²SCAN+U single point, 4 runs (cell with vacuum): from 15 s (48 atoms, 15 k-points) to 36 s (64 atoms, 12 k-points) on 16 vCPUs (AMD EPYC), summing to 84 s.", "r²SCAN+U single point with band energies, 3 runs (cell with vacuum): from 35 s (40 atoms, 20 k-points, bands at 29 k-points) to 42 s (64 atoms, 12 k-points, bands at 16 k-points) on 16 vCPUs (AMD EPYC), summing to 1.9 min.", "r²SCAN+U single point with band energies (8 atoms, 5×5×5 k-mesh, bands at 1 k-point): 7 s on 4 vCPUs (AMD EPYC).", "HSE06 single point with band energies (8 atoms, 5×5×5 k-mesh, bands at 3 k-points): 12 s on 16 vCPUs (AMD EPYC).", "HSE06 single point, 3 runs (cell with vacuum): from 2.1 min (24 atoms, 6 k-points) to 6.2 min (40 atoms, 4 k-points) on 16 vCPUs (AMD EPYC), summing to 13 min.", "Together these used 7.7 vCPU-hours.", "These runs were for 3 cuts of its faces together."]}}